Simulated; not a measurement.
{"formula": "MgTaRuRh", "space_group": "F-43m", "property": "electron–phonon coupling and superconductivity", "method": {"name": "Harmonic phonons and their coupling to the electrons by linear response in r²SCAN, without spin–orbit coupling, and then the isotropic Eliashberg equations, with an assumed μ* of 0.13, the conventional value (arXiv:cond-mat/9604124), which we take at the phonons' root mean square energy", "program": "dft", "known_error": "In our tests on 39 superconductors it gave 0.3 to 5.5 times the measured transition temperature, and typically 1.3 times, on 20 its λ was typically 1.5 times the value inferred from experiment, and a few metals that hardly superconduct, or don't, got transitions of up to 12 K."}, "notes": ["The mesh of phonons stands for a supercell 13 Å wide. The electrons' smearing of 0.4 eV, with which the phonons were calculated, can hide a weak charge-density wave. For the sums over the Fermi surface, the phonons and their coupling were interpolated onto a much denser mesh.", "Spin–orbit coupling is left out, which may matter with Ta.", "A transition temperature of zero means that none was found down to 0.1 K."], "caution": "Some of these results are doubtful; see the notes after them.", "structure": {"cell": {"a": 6.222}, "sites": [["Mg", "4a", 0, 0, 0], ["Ta", "4b", 0.5, 0.5, 0.5], ["Ru", "4c", 0.25, 0.25, 0.25], ["Rh", "4d", 0.75, 0.75, 0.75]], "relaxed_in": "r²SCAN", "starting_structure": "a calculated one from the Alexandria database"}, "values": {"electron_phonon_coupling_lambda": 0.04, "lambda_by_the_element_that_moves": {"Mg": 0.0, "Ta": 0.01, "Ru": 0.01, "Rh": 0.01}, "three_lowest_branches_share_of_lambda_percent": 28, "most_strongly_coupled_share_of_the_zone_that_gives_half_of_lambda_percent": 10, "superconducting_temperature_K": 0.0, "superconducting_temperature_at_other_mu_star_K": {"0.10": 0, "0.16": 0}, "superconducting_temperature_anisotropic_K": 0.0, "sommerfeld_coefficient_with_phonon_enhancement_mJ_per_K2_per_mol_of_formula_units": 0.75, "states_of_both_spins_at_fermi_level_per_eV_per_atom": 0.08, "plasma_energy_eV": 1.7, "root_mean_square_fermi_speed_1e6_m_per_s": 0.46, "coupling_weighted_logarithmic_mean_phonon_energy_meV": 19, "coupling_weighted_root_mean_square_phonon_energy_meV": 22, "lambda_times_mean_square_phonon_energy_meV2": 18, "phonon_energy_below_which_half_of_lambda_lies_meV": 21, "highest_phonon_energy_meV": 43}, "ground_state": {"method": "r²SCAN", "program": "dft", "energy_above_hull_meV_per_atom": 0, "magnetic_order": "none"}, "notes_on_the_results": {"notes": ["With an eighth of the points on the mesh for the Fermi surface, λ comes out 6% lower. That is usually mostly the coarser mesh's own error, and no error bar. The full mesh's density of states is within 3% of the converged one. The phonons' own mesh wasn't refined. The phonons were calculated directly at none of the wavevectors that would double the primitive cell, so an instability there could be missed."]}, "run_times": {"this_property": ["r²SCAN single point (4 atoms, 6×6×6 k-mesh): 4 s on 4 vCPUs (Intel Xeon).", "r²SCAN relaxation, 2 runs (4 atoms): 11 s (9×9×9 k-mesh, 3 steps) and 13 s (15×15×15 k-mesh, 2 steps) on 4 vCPUs (Intel Xeon).", "r²SCAN DFPT electron–phonon coupling with its ground state, Boltzmann resistivity and Eliashberg equations (4 atoms, 9×9×9 k-mesh, 3×3×3 q-mesh, 22×22×22 fine k- and q-mesh): 10 min on 16 vCPUs (Intel Xeon).", "Together these used 2.8 vCPU-hours."]}}